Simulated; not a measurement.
{"formula": "La2Ir2Ga", "space_group": "Immm", "property": "Bader charges", "method": {"name": "r²SCAN, with Bader's analysis of the density", "program": "our DFT code", "known_error": "In our tests on over 100 crystals, our DFT code's and VASP's mean charges of an element differed by 0.01 e in the median, and by about 0.3 e at most, in perchlorates, where our DFT code's match a calculation with all the electrons."}, "notes": ["A Bader charge is not an oxidation state: in a salt it's usually smaller, and in an alloy it also counts how the atoms share the space.", "Our own script averages the atoms' charges, and gives any maximum of the density on a bond between two like atoms of a non-metal or metalloid to those atoms.", "Electrons between the atoms, as in an electride, count as an atom's unless the density has a maximum there.", "The values leave out spin–orbit coupling."], "structure": {"cell": {"a": 4.275, "b": 5.921, "c": 8.78}, "sites": [["La", "4i", 0, 0, 0.3039], ["Ir", "4g", 0, 0.2507, 0], ["Ga", "2b", 0, 0.5, 0.5]], "relaxed_in": "r²SCAN", "starting_structure": "a calculated one from the Alexandria database"}, "values": {"mean_charges_e": {"La": 1.42, "Ir": -1.44, "Ga": 0.06}, "mean_basin_volumes_Å3": {"La": 21.4, "Ir": 25.2, "Ga": 17.8}}, "ground_state": {"method": "r²SCAN", "program": "our DFT code", "energy_above_hull_meV_per_atom": 40, "magnetic_order": "none"}, "notes_on_the_results": {"notes": ["The remaining notes are on the crystal's structure and ground state.", "The crystal lies 40 meV per atom above another structure of this formula, one from Alexandria in space group C2/c."]}, "run_times": {"this_property": ["Our DFT code, r²SCAN single point with Bader charges (5 atoms, 864 k-points): 20 s on 4 vCPUs (AMD EPYC)."]}}